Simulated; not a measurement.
{"formula": "Ca3Cr2(SeO3)6", "space_group": "R-3c", "property": "band gap", "method": {"name": "HSE06, without phonons or spin–orbit coupling", "program": "dft", "known_error": "In our tests on 44 magnetic insulators of 3d metals, HSE06 missed the measured gap, mostly an edge of absorption, by 0.7 eV on average, and was usually too wide."}, "notes": ["Excitations within a partly filled d shell can absorb light far below this gap.", "Coordinates of k are in the reciprocal axes of the conventional cell.", "The remaining notes are on the crystal's structure and ground state.", "r²SCAN+U can choose the wrong magnetic order, or give one to a crystal that really has none."], "caution": "The crystal's structure or ground state is in some doubt; see the notes after the results.", "structure": {"cell": {"a": 8.497, "c": 38.855}, "sites": [["Ca", "18e", 0.4102, 0, 0.25], ["Cr", "6a", 0, 0, 0.25], ["Cr", "6b", 0, 0, 0], ["Se", "36f", 0.0095, 0.2949, 0.8035], ["O", "36f", 0.0597, 0.207, 0.0312], ["O", "36f", 0.06, 0.2286, 0.3908], ["O", "36f", 0.0949, 0.2186, 0.2195]], "relaxed_in": "r²SCAN+U (U = 1 eV on Cr)", "starting_structure": "a guess, made by putting other elements into another crystal's structure, and relaxing or resizing it with learned potentials"}, "values": {"band_gap_eV": 4.5, "gap_type": "direct", "valence_top_at": "zone-boundary point k = (0, 0.5, 1)", "conduction_bottom_at": "zone-boundary point k = (0, 0.5, 1)", "least_direct_gap_eV": 4.5, "sizes_of_the_largest_moments_within_atomic_spheres_μB": {"Cr": 2.48}}, "ground_state": {"method": "r²SCAN+U", "program": "dft", "energy_above_hull_meV_per_atom": 0, "band_gap_eV": 3.18, "magnetic_order": "ferromagnetic", "kind_of_order_is_decided_in_this_method": false}, "notes_on_the_results": {"notes": ["Both edges belong to the majority spin.", "The remaining notes are on the crystal's structure and ground state.", "The magnetic order is undecided, since the lowest states are too close to rank with confidence.", "The gap depends on the order: in r²SCAN+U and on the same k-points, another state, with opposed spins and no net moment, has a gap that is 0.09 eV wider."]}, "run_times": {"this_property": ["HSE06 single point with band energies (58 atoms, 4 k-points, bands at 2 k-points, spin-polarised): 67 s on 32 vCPUs (Intel Xeon)."]}}